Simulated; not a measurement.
{"formula": "MnAsS", "space_group": "Pmn2_1", "property": "magnetic ordering temperature, exchange couplings and magnons", "method": {"name": "r²SCAN linear response, with a classical Monte Carlo", "program": "The DFT code and UppASD 6.0.2"}, "notes": ["These values belong to the calculated collinear order, which may well not be the real one, and another order would have others.", "The spins are turned slightly, with all the electrons free to relax, and the energy is mapped on E = −Σ J e·e over pairs of unit vectors, so a positive J favours parallel spins.", "The model leaves out anisotropy, which can hold a collinear order against a small gain.", "The Curie–Weiss temperature is much rougher than an ordering temperature, and can have the wrong sign where couplings compete.", "A coupling's neighbours are the number of such pairs that an atom of its first site has, on average.", "The remaining notes are on the crystal's structure and ground state.", "r²SCAN can give a metal moments that are too large, or that the real one lacks, and can choose the wrong order.", "r²SCAN's large moments on Mn made several metals' volumes over 5% too large in our tests."], "caution": "Some of these results are doubtful; see the notes after them.", "values": {"neel_temperature_K": null, "mean_field_temperature_K": null, "curie_weiss_temperature_K": 374, "model_keeps_the_order": false, "magnon_bandwidth_meV": null, "mean_spins_with_what_they_induce_μB": {"Mn": 3.8}, "chief_couplings": [{"pair": "Mn–Mn", "distance_Å": 3.7, "neighbours": 2, "spins": "parallel", "J_meV": 22.2}, {"pair": "Mn–Mn", "distance_Å": 4.47, "neighbours": 4, "spins": "parallel", "J_meV": 19.5}, {"pair": "Mn–Mn", "distance_Å": 5.0, "neighbours": 2, "spins": "opposed", "J_meV": -3.6}, {"pair": "Mn–Mn", "distance_Å": 6.1, "neighbours": 2, "spins": "parallel", "J_meV": -4.7}, {"pair": "Mn–Mn", "distance_Å": 7.13, "neighbours": 4, "spins": "parallel", "J_meV": 3.7}, {"pair": "Mn–Mn", "distance_Å": 7.39, "neighbours": 2, "spins": "parallel", "J_meV": 5.6}]}, "structure": {"cell": {"a": 3.696, "b": 4.997, "c": 6.098}, "sites": [["Mn", "2a", 0, 0.2307, 0], ["As", "2a", 0, 0.4391, 0.3862], ["S", "2a", 0, 0.0742, 0.615]], "relaxed_in": "r²SCAN", "starting_structure": "a calculated one from the Alexandria database"}, "ground_state": {"method": "r²SCAN", "program": "dft", "energy_above_hull_meV_per_atom": 219, "magnetic_order": "antiferromagnetic"}, "notes_on_the_results": {"notes": ["In this calculation it is a metal. The moment on As (0.22 μB) counts as induced, and not as a spin. Induced moments are by Hirshfeld's partitioning.", "All of one atom's couplings add up to: Mn +148 meV. In such a sum each counts as positive where it favours this order. The model fades them out between 12 and 24 Å, and each sum is of the faded ones, though the chief couplings are given whole. In the model, parallel spins lie 26 meV per spin above this order, with the structure held.", "Cooled in UppASD, the model ends in a spiral or canted state, 3.3 meV per spin below this order. That gain is 4.3% of the cooled state's energy. In that state the Mn–Mn pairs at 6.73 Å that are opposed in this order have a mean cosine of +0.09, and the Mn–Mn pairs at 10.00 Å that are parallel in this order have a mean cosine of −0.90.", "In a classical Monte Carlo (UppASD) the cooled state orders at 411 K, against 593 K in mean field. Since that state isn't the collinear order that was calculated, neither of its temperatures is given as a value. Couplings from small turns may not hold so far from the calculated order, so they suggest only that turning some spins would lower it.", "The response is on a k-mesh of 490 points, with a smearing of 0.1 eV.", "A metal's distant couplings converge slowly. In our test on 142 metals of up to 16 atoms, by the force theorem, a k-mesh 1.5 times as fine, with the couplings faded out by 36 Å, changed the mean-field temperature by a median 1%. It changed those stiffnesses and magnon speeds that we would give as values by a median 3%, and one in ten by over 14%, and it reversed the order's stability against small turns in 9 of the metals.", "The remaining notes are on the crystal's structure and ground state.", "The crystal's relaxation moved far from the starting structure.", "Another structure of this formula, one built by analogy with a form of CoAsS, in space group Pca2_1, lies 10 meV per atom below the crystal."]}, "run_times": {"this_property": ["r²SCAN single point (12 atoms, 60 k-points, spin-polarised, light settings): 22 s on 4 vCPUs (AMD EPYC).", "r²SCAN single point with exchange couplings (12 atoms, 490 k-points, spin-polarised): 13 min on 16 vCPUs (Intel Xeon).", "UppASD, classical Heisenberg Monte Carlo temperature scan with the model's ground state (4 spins and 2,068 couplings per cell, supercells of some thousands of spins): 14 min on 2 vCPUs (AMD EPYC).", "Together these used 3.8 vCPU-hours."]}}